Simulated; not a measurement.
{"material": "LaScO₃/LaGa₀.₇₅In₀.₂₅O₃ on Sr₀.₅Pb₀.₅Hf₀.₂₅Sn₀.₇₅O₃(001)", "family": "junctions of perovskite oxides", "design": {"substrate": "Sr0.5Pb0.5Hf0.25Sn0.75O3", "face": "001", "first": "LaScO3", "second": "LaGa0.75In0.25O3"}, "junction": "LaScO₃/LaGa₀.₇₅In₀.₂₅O₃ on Sr₀.₅Pb₀.₅Hf₀.₂₅Sn₀.₇₅O₃(001)", "structure": "perovskite", "substrate": "Sr₀.₅Pb₀.₅Hf₀.₂₅Sn₀.₇₅O₃", "face": "(001)", "method": {"program": "dft", "version": "0.2.0 for most permittivities and relaxations of superlattices", "settings": "PAW at 520 eV. Each layer is relaxed in r²SCAN as a strained bulk crystal. Its band edges are those of a dielectric-dependent hybrid, which is PBE0 with its share of exact exchange set once to the inverse of the layer's electronic permittivity in r²SCAN. r²SCAN adds the shifts from a finer k-mesh and from spin–orbit coupling. The potentials at the atoms of an r²SCAN superlattice line up the two layers, whose middles are held while the interfaces relax, and the barriers are the mean of its two interfaces'."}, "check_against_measurements": {"summary": "The barrier for holes was compared with five measured junctions (Schafranek et al., 2011; Treske et al., 2015; Baniecki et al., 2017; Kim et al., 2019; Hoffmann et al., 2026), which are too few for a verdict. Two of the five are photoemission values that their authors think 0.3 and 0.4 eV too small, and two more junctions were left out since laboratories disagree. Its mean error was 0.58 eV in a value, more than the measured values' mean size of 0.34 eV, and 0.43 eV in a change between two junctions, which beats predicting no change (0.73 eV) only through one of the five. Two barriers calculated as 1.1 eV were measured as 0.16 and 0.30 eV, and one calculated as −0.54 eV as 0.15 eV. HSE06, which hadn't been chosen beforehand, did better on the same five, with 0.37 eV in a value and 0.16 eV in a change. The barrier for electrons did worse than predicting no change, with a mean error of 1.2 eV on six junctions, whose values were derived from valence offsets and gaps, or from tunnelling fits that their authors call underestimates (Kim et al., 2017 and 2019; Cho et al., 2021). Alloys and the gaps are unchecked.", "properties": {"barrier for holes": {"bar": "missed, with too few cases, an error in a change of 0.43 eV, against a bar of 0.35 and 0.73 for predicting no change, and an error in a value of 0.58 eV, against a bar of 0.17", "least_change_taken_as_resolved": "0.75 eV"}}, "failed": {"barrier for electrons": "an error in a change of 0.83 eV, against a bar of 0.13 and 0.27 for predicting no change"}}, "warnings": "An alloy is one small ordered cell, the interfaces are undoped, and the atoms don't vibrate. Whether a layer could be grown, or would relax its strain, separate or take another structure, is untested. Each bulk layer keeps a centre of inversion, so a ferroelectric is calculated unpolarised. The superlattice's free planes can polarise. In five junctions with a titanate, barring their moves in the plane changed the r²SCAN line-up by up to 0.05 eV. Relaxed in the DFT code's r²SCAN, eleven alloys' lattice constants lay from 0.1% below to 0.8% above the interpolated ones, so an alloy's strains can be out by that much. Two B cations in equal amounts are in rock-salt order, whose gap may be far from a random alloy's. The layers share an AO plane at one interface and a BO₂ plane at the other, and the barriers are the mean of the two. Those planes leave no charge even where the cations' valences differ, so any electron gas is left out.", "definitions": "The barrier for electrons is the second layer's conduction edge less the first's, and that for holes is the first's valence edge less the second's. Of the four methods, the last is the result, and the only one that the check against measurements speaks of. The substrate only sets the lattice in the plane. Strain is positive under tension, against a lattice that in an alloy is interpolated linearly between calculated ones.", "barriers_from_the_first_layer_into_the_second_eV": {"r²SCAN": {"electrons": -0.533, "holes": -0.112}, "HSE06": {"electrons": -0.955, "holes": -0.064}, "dielectric-dependent hybrid": {"electrons": -0.948, "holes": -0.06}, "that hybrid with spin–orbit coupling": {"electrons": -0.952, "holes": -0.05}}, "calculated_alignment": "between straddling and staggered, as one barrier is under 0.1 eV", "layers": [{"material": "LaScO₃", "is_an_ordered_model_of_an_alloy": false, "strains_along_the_cell_vectors_in_the_plane_percent": [0.38, 0.38], "principal_strains_in_the_plane_percent": [0.38, 0.38], "strain_along_the_growth_percent": -0.42, "mean_bonds_A": {"Sc–O": 2.108}, "mean_B_O_B_angles_degrees": {"in the plane": 149.4, "across the plane": 147.0}, "electronic_permittivity_r2scan": 4.63, "share_of_exact_exchange": 0.216, "orbitals_of_the_edges_r2scan": {"valence": {"O 2p": 0.96, "La 5p": 0.011, "La 5d": 0.019, "La 4f": 0.006}, "conduction": {"O 2p": 0.021, "Sc 3d": 0.629, "La 5d": 0.097, "La 4f": 0.251}}, "gap_eV": {"r²SCAN": 4.424, "HSE06": 5.762, "dielectric-dependent hybrid": 6.158, "that hybrid with spin–orbit coupling": 6.153}, "structure_before_relaxing_A": {"symbols": ["O", "O", "O", "O", "O", "O", "O", "O", "O", "O", "O", "O", "Sc", "Sc", "Sc", "Sc", "La", "La", "La", "La"], "cell": [[5.755, 0.0, 0.0], [0.0, 5.755, 0.0], [0.0, 0.0, 8.088391]], "positions": [[1.294875, 1.582625, -0.202227], [4.172375, 1.294875, 0.202227], [1.582625, 4.460125, -0.202227], [4.460125, 4.172375, 0.202227], [0.287726, 0.0, 2.022098], [2.589774, 2.8775, 2.022098], [1.294875, 1.582625, 4.246422], [4.172375, 1.294875, 3.841969], [1.582625, 4.460125, 4.246422], [4.460125, 4.172375, 3.841969], [-0.287726, 0.0, 6.066293], [3.165226, 2.8775, 6.066293], [0.0, 0.0, 0.0], [2.8775, 2.8775, 0.0], [0.0, 0.0, 4.044196], [2.8775, 2.8775, 4.044196], [2.8775, 0.0, 2.022098], [0.0, 2.8775, 2.022098], [2.8775, 0.0, 6.066293], [0.0, 2.8775, 6.066293]]}, "structure_after_relaxing_A": {"symbols": ["O", "O", "O", "O", "O", "O", "O", "O", "O", "O", "O", "O", "Sc", "Sc", "Sc", "Sc", "La", "La", "La", "La"], "cell": [[5.755, 0.0, 0.0], [0.0, 5.755, 0.0], [0.0, 0.0, 8.072998]], "positions": [[1.186764, 1.698231, 7.650661], [4.064264, 1.179269, 0.422337], [1.690736, 4.575731, 7.650661], [4.568236, 4.056769, 0.422337], [0.569916, 0.180392, 2.01825], [2.307584, 3.057892, 2.01825], [1.186764, 1.698231, 4.458836], [4.064264, 1.179269, 3.614162], [1.690736, 4.575731, 4.458836], [4.568236, 4.056769, 3.614162], [5.185084, -0.180392, 6.054749], [3.447416, 2.697108, 6.054749], [0.0, 0.0, 0.0], [2.8775, 2.8775, 0.0], [0.0, 0.0, 4.036499], [2.8775, 2.8775, 4.036499], [2.931074, -0.23303, 2.01825], [-0.053574, 2.64447, 2.01825], [2.823926, 0.23303, 6.054749], [0.053574, 3.11053, 6.054749]]}}, {"material": "LaGa₀.₇₅In₀.₂₅O₃", "is_an_ordered_model_of_an_alloy": true, "strains_along_the_cell_vectors_in_the_plane_percent": [2.93, 2.93], "principal_strains_in_the_plane_percent": [2.93, 2.93], "strain_along_the_growth_percent": -2.16, "mean_bonds_A": {"In–O": 2.154, "Ga–O": 2.026}, "mean_B_O_B_angles_degrees": {"in the plane": 154.4, "across the plane": 150.3}, "electronic_permittivity_r2scan": 4.62, "share_of_exact_exchange": 0.217, "orbitals_of_the_edges_r2scan": {"valence": {"O 2p": 0.937, "La 5p": 0.014, "La 5d": 0.026, "La 4f": 0.013}, "conduction": {"O 2s": 0.249, "O 2p": 0.147, "In 5s": 0.138, "Ga 4s": 0.3, "La 5s": 0.017, "La 6s": 0.13, "La 5d": 0.011, "La 4f": 0.008}}, "gap_eV": {"r²SCAN": 3.779, "HSE06": 4.743, "dielectric-dependent hybrid": 5.151, "that hybrid with spin–orbit coupling": 5.151}, "structure_before_relaxing_A": {"symbols": ["O", "O", "O", "O", "O", "O", "O", "O", "O", "O", "O", "O", "In", "Ga", "Ga", "Ga", "La", "La", "La", "La"], "cell": [[5.755, 0.0, 0.0], [0.0, 5.755, 0.0], [0.0, 0.0, 7.771024]], "positions": [[1.294875, 1.582625, -0.194272], [4.172375, 1.294875, 0.194272], [1.582625, 4.460125, -0.194272], [4.460125, 4.172375, 0.194272], [0.287755, 0.0, 1.942756], [2.589745, 2.8775, 1.942756], [1.294875, 1.582625, 4.079784], [4.172375, 1.294875, 3.69124], [1.582625, 4.460125, 4.079784], [4.460125, 4.172375, 3.69124], [-0.287755, 0.0, 5.828268], [3.165255, 2.8775, 5.828268], [0.0, 0.0, 0.0], [2.8775, 2.8775, 0.0], [0.0, 0.0, 3.885512], [2.8775, 2.8775, 3.885512], [2.8775, 0.0, 1.942756], [0.0, 2.8775, 1.942756], [2.8775, 0.0, 5.828268], [0.0, 2.8775, 5.828268]]}, "structure_after_relaxing_A": {"symbols": ["O", "O", "O", "O", "O", "O", "O", "O", "O", "O", "O", "O", "In", "Ga", "Ga", "Ga", "La", "La", "La", "La"], "cell": [[5.755, 0.0, 0.0], [0.0, 5.755, 0.0], [0.005416, 0.029106, 7.735951]], "positions": [[1.254095, 1.782674, 7.394616], [3.994143, 1.234083, 0.334082], [1.766273, 4.550023, 7.401869], [4.506321, 4.001432, 0.341335], [0.500376, 0.148753, 2.040485], [2.390061, 3.015346, 1.963314], [1.277549, 1.642053, 4.224072], [4.146525, 1.277781, 3.528701], [1.613891, 4.506325, 4.207251], [4.482867, 4.142053, 3.51188], [5.26004, -0.119647, 5.695466], [3.370355, 2.76876, 5.772637], [-0.0, -0.0, -0.0], [2.8775, 2.8775, -0.0], [0.002708, 0.014553, 3.867976], [2.880208, 2.892053, 3.867976], [2.919748, -0.234313, 1.972981], [-0.037657, 2.677612, 1.980373], [2.840668, 0.26342, 5.762971], [0.043073, 3.106494, 5.755578]]}}], "superlattice": {"thicknesses_A": {"LaGa₀.₇₅In₀.₂₅O₃": 21.3, "LaScO₃": 26.2}, "atoms_held": [1, 3, 6, 8, 11, 14, 17, 20, 23, 26, 29, 31, 34, 36, 39, 42, 45, 48, 51, 53, 56, 59, 63, 66, 70, 73, 76, 79, 82, 85, 89, 92, 95, 98, 102, 105, 108, 111, 115, 118], "structure_before_relaxing_A": {"symbols": ["O", "O", "O", "O", "O", "O", "O", "O", "O", "O", "O", "O", "O", "O", "O", "O", "O", "O", "O", "O", "O", "O", "O", "O", "O", "O", "O", "O", "O", "O", "O", "O", "O", "In", "In", "In", "Ga", "Ga", "Ga", "Ga", "Ga", "Ga", "Ga", "Ga", "La", "La", "La", "La", "La", "La", "La", "La", "La", "La", "La", "O", "O", "O", "O", "O", "O", "O", "O", "O", "O", "O", "O", "O", "O", "O", "O", "O", "O", "O", "O", "O", "O", "O", "O", "O", "O", "O", "O", "O", "O", "O", "O", "O", "O", "O", "O", "O", "O", "O", "Sc", "Sc", "Sc", "Sc", "Sc", "Sc", "Sc", "Sc", "Sc", "Sc", "Sc", "Sc", "Sc", "La", "La", "La", "La", "La", "La", "La", "La", "La", "La", "La", "La", "La"], "cell": [[5.755, 0.0, 0.0], [0.0, 5.755, 0.0], [0.014894, 0.080042, 47.511109]], "positions": [[1.263573, 1.833609, 47.169774], [1.254095, 1.782674, 7.394616], [1.259511, 1.81178, 15.130567], [3.999559, 1.263189, 8.070033], [4.004975, 1.292295, 15.805984], [1.775751, 4.600958, 47.177027], [1.766273, 4.550023, 7.401869], [1.771689, 4.579129, 15.13782], [4.511737, 4.030538, 8.077286], [4.517153, 4.059644, 15.813237], [0.500376, 0.148753, 2.040485], [0.505792, 0.177859, 9.776436], [0.511208, 0.206965, 17.512387], [2.390061, 3.015346, 1.963314], [2.395477, 3.044452, 9.699265], [2.400893, 3.073558, 17.435216], [1.277549, 1.642053, 4.224072], [1.282965, 1.671159, 11.960023], [1.288381, 1.700265, 19.695974], [4.146525, 1.277781, 3.528701], [4.151941, 1.306887, 11.264652], [4.157357, 1.335993, 19.000603], [1.613891, 4.506325, 4.207251], [1.619307, 4.535431, 11.943202], [1.624723, 4.564537, 19.679153], [4.482867, 4.142053, 3.51188], [4.488283, 4.171159, 11.247831], [4.493699, 4.200265, 18.983782], [5.26004, 5.635353, 5.695466], [5.265456, 5.664459, 13.431417], [3.370355, 2.76876, 5.772637], [3.375771, 2.797866, 13.508588], [3.381187, 2.826972, 21.244539], [-0.0, -0.0, -0.0], [0.005416, 0.029106, 7.735951], [0.010832, 0.058212, 15.471902], [2.882916, 2.906606, 7.735951], [2.888332, 2.935712, 15.471902], [0.002708, 0.014553, 3.867976], [0.008124, 0.043659, 11.603927], [0.01354, 0.072765, 19.339878], [2.880208, 2.892053, 3.867976], [2.885624, 2.921159, 11.603927], [2.89104, 2.950265, 19.339878], [2.919748, 5.520687, 1.972981], [2.925164, 5.549793, 9.708932], [2.93058, 5.578899, 17.444883], [5.717343, 2.677612, 1.980373], [5.722759, 2.706718, 9.716324], [5.728175, 2.735824, 17.452275], [2.840668, 0.26342, 5.762971], [2.846084, 0.292526, 13.498922], [0.043073, 3.106494, 5.755578], [0.048489, 3.1356, 13.491529], [0.053905, 3.164706, 21.22748], [1.201658, 1.778272, 22.869778], [1.201658, 1.778273, 30.942776], [1.201658, 1.778273, 39.015774], [4.079158, 1.25931, 23.714452], [4.079158, 1.25931, 31.78745], [4.079158, 1.25931, 39.860448], [4.064264, 1.179269, 0.422337], [1.70563, 4.655772, 22.869778], [1.70563, 4.655772, 30.942776], [1.70563, 4.655772, 39.015774], [4.58313, 4.13681, 23.714452], [4.58313, 4.13681, 31.78745], [4.58313, 4.13681, 39.860448], [4.568236, 4.056769, 0.422337], [0.58481, 0.260433, 25.310365], [0.58481, 0.260433, 33.383363], [0.58481, 0.260433, 41.456361], [2.322478, 3.137933, 25.310365], [2.322478, 3.137933, 33.383363], [2.322478, 3.137933, 41.456361], [1.201658, 1.778272, 27.750951], [1.201658, 1.778272, 35.823949], [1.201658, 1.778273, 43.896947], [4.079158, 1.25931, 26.906277], [4.079158, 1.25931, 34.979275], [4.079158, 1.25931, 43.052273], [1.70563, 4.655772, 27.750951], [1.70563, 4.655772, 35.823949], [1.70563, 4.655772, 43.896947], [4.58313, 4.13681, 26.906277], [4.58313, 4.13681, 34.979275], [4.58313, 4.13681, 43.052273], [5.199978, 5.65465, 21.273866], [5.199978, 5.65465, 29.346864], [5.199978, 5.65465, 37.419862], [5.199978, 5.65465, 45.49286], [3.46231, 2.77715, 29.346864], [3.46231, 2.77715, 37.419862], [3.46231, 2.77715, 45.49286], [0.014894, 0.080041, 23.292115], [0.014894, 0.080041, 31.365113], [0.014894, 0.080041, 39.438111], [2.892394, 2.957542, 23.292115], [2.892394, 2.957542, 31.365113], [2.892394, 2.957541, 39.438111], [2.8775, 2.8775, -0.0], [0.014894, 0.080041, 27.328614], [0.014894, 0.080041, 35.401612], [0.014894, 0.080041, 43.47461], [2.892394, 2.957541, 27.328614], [2.892394, 2.957542, 35.401612], [2.892394, 2.957542, 43.47461], [2.945968, 5.602012, 25.310365], [2.945968, 5.602012, 33.383363], [2.945968, 5.602012, 41.456361], [5.71632, 2.724512, 25.310365], [5.71632, 2.724512, 33.383363], [5.71632, 2.724512, 41.456361], [2.83882, 0.313071, 21.273866], [2.83882, 0.313071, 29.346864], [2.83882, 0.313071, 37.419862], [2.83882, 0.313071, 45.49286], [0.068468, 3.190572, 29.346864], [0.068468, 3.190571, 37.419862], [0.068468, 3.190572, 45.49286]]}, "structure_after_relaxing_A": {"symbols": ["O", "O", "O", "O", "O", "O", "O", "O", "O", "O", "O", "O", "O", "O", "O", "O", "O", "O", "O", "O", "O", "O", "O", "O", "O", "O", "O", "O", "O", "O", "O", "O", "O", "In", "In", "In", "Ga", "Ga", "Ga", "Ga", "Ga", "Ga", "Ga", "Ga", "La", "La", "La", "La", "La", "La", "La", "La", "La", "La", "La", "O", "O", "O", "O", "O", "O", "O", "O", "O", "O", "O", "O", "O", "O", "O", "O", "O", "O", "O", "O", "O", "O", "O", "O", "O", "O", "O", "O", "O", "O", "O", "O", "O", "O", "O", "O", "O", "O", "O", "Sc", "Sc", "Sc", "Sc", "Sc", "Sc", "Sc", "Sc", "Sc", "Sc", "Sc", "Sc", "Sc", "La", "La", "La", "La", "La", "La", "La", "La", "La", "La", "La", "La", "La"], "cell": [[5.755, 0.0, 0.0], [0.0, 5.755, 0.0], [0.014894, 0.080042, 47.511109]], "positions": [[1.19302, 1.835085, 47.084154], [1.254095, 1.782674, 7.394616], [1.25747, 1.810185, 15.136638], [3.999559, 1.263189, 8.070033], [3.999617, 1.28574, 15.808661], [1.778008, 4.674593, 47.085758], [1.766273, 4.550023, 7.401869], [1.772815, 4.577005, 15.144006], [4.511737, 4.030538, 8.077286], [4.518039, 4.05142, 15.819133], [0.528462, 0.163899, 2.041794], [0.505792, 0.177859, 9.776436], [0.504773, 0.199777, 17.531943], [2.386321, 3.031243, 2.018896], [2.395477, 3.044452, 9.699265], [2.40068, 3.067401, 17.447443], [1.288644, 1.634788, 4.246742], [1.282965, 1.671159, 11.960023], [1.279941, 1.697744, 19.713308], [4.157911, 1.288739, 3.551239], [4.151941, 1.306887, 11.264652], [4.151133, 1.320023, 19.002173], [1.609206, 4.508971, 4.239279], [1.619307, 4.535431, 11.943202], [1.6163, 4.563127, 19.70129], [4.488784, 4.152143, 3.531459], [4.488283, 4.171159, 11.247831], [4.490921, 4.197494, 18.999457], [5.257367, 5.636623, 5.701981], [5.265456, 5.664459, 13.431417], [3.37186, 2.774647, 5.784502], [3.375771, 2.797866, 13.508588], [3.383577, 2.819844, 21.228928], [-0.009621, 0.003162, -0.034411], [0.005416, 0.029106, 7.735951], [0.008799, 0.0541, 15.482293], [2.882916, 2.906606, 7.735951], [2.889268, 2.931386, 15.473722], [0.015229, 0.008333, 3.87497], [0.008124, 0.043659, 11.603927], [-0.003654, 0.071917, 19.377923], [2.871785, 2.903642, 3.900341], [2.885624, 2.921159, 11.603927], [2.901748, 2.932758, 19.340088], [2.927994, 5.543715, 2.023704], [2.925164, 5.549793, 9.708932], [2.922635, 5.572448, 17.450751], [5.721385, 2.663583, 2.012477], [5.722759, 2.706718, 9.716324], [5.728286, 2.728668, 17.465469], [2.845681, 0.264328, 5.779824], [2.846084, 0.292526, 13.498922], [0.040842, 3.106178, 5.764868], [0.048489, 3.1356, 13.491529], [0.060034, 3.17384, 21.247321], [1.179828, 1.804232, 22.886335], [1.201658, 1.778273, 30.942776], [1.204352, 1.777855, 39.007436], [4.063648, 1.254938, 23.657325], [4.079158, 1.25931, 31.78745], [4.082229, 1.263464, 39.84328], [3.995451, 1.158379, 0.387391], [1.721545, 4.682335, 22.882513], [1.70563, 4.655772, 30.942776], [1.702987, 4.654624, 39.008091], [4.595177, 4.13243, 23.657053], [4.58313, 4.13681, 31.78745], [4.580601, 4.141677, 39.844727], [4.607203, 3.983699, 0.365769], [0.57421, 0.267023, 25.294017], [0.58481, 0.260433, 33.383363], [0.590854, 0.265881, 41.43249], [2.329748, 3.14601, 25.292264], [2.322478, 3.137933, 33.383363], [2.319502, 3.14128, 41.437394], [1.202024, 1.781807, 27.739703], [1.201658, 1.778272, 35.823949], [1.206511, 1.778335, 43.876616], [4.077718, 1.265759, 26.884024], [4.079158, 1.25931, 34.979275], [4.084014, 1.268985, 43.015339], [1.702621, 4.658978, 27.740143], [1.70563, 4.655772, 35.823949], [1.704634, 4.657189, 43.867974], [4.581637, 4.14389, 26.883639], [4.58313, 4.13681, 34.979275], [4.580719, 4.142179, 43.018937], [5.271227, 5.699114, 21.236776], [5.199197, 5.656562, 29.338865], [5.199978, 5.65465, 37.419862], [5.184817, 5.647507, 45.419449], [3.461966, 2.779065, 29.338204], [3.46231, 2.77715, 37.419862], [3.465924, 2.773589, 45.462916], [0.025814, 0.088149, 23.274756], [0.014894, 0.080041, 31.365113], [0.015421, 0.082659, 39.424791], [2.879342, 2.964665, 23.266657], [2.892394, 2.957542, 31.365113], [2.892236, 2.959175, 39.427684], [2.898551, 2.880808, -0.021032], [0.010556, 0.085789, 27.315885], [0.014894, 0.080041, 35.401612], [0.017986, 0.085241, 43.433605], [2.894241, 2.963119, 27.314515], [2.892394, 2.957542, 35.401612], [2.892261, 2.963253, 43.448687], [2.941704, 5.610225, 25.282215], [2.945968, 5.602012, 33.383363], [2.94796, 5.604854, 41.434082], [5.719181, 2.734075, 25.283025], [5.71632, 2.724512, 33.383363], [5.717005, 2.729808, 41.432879], [2.840005, 0.296055, 21.239324], [2.835477, 0.314759, 29.33877], [2.83882, 0.313071, 37.419862], [2.833114, 0.328059, 45.458782], [0.0708, 3.19213, 29.339265], [0.068468, 3.190571, 37.419862], [0.061543, 3.201876, 45.460523]]}}, "run_times": ["r²SCAN relaxation of a strained layer in the DFT code, 4 runs (20 atoms): 74 to 136 s each on 16 vCPUs (AMD EPYC, Intel Xeon).", "r²SCAN bands and permittivity of a strained layer in the DFT code, 2 runs (20 atoms): 111 to 211 s each on 16 vCPUs (Intel Xeon).", "r²SCAN, HSE06, dielectric-dependent hybrid and spin–orbit levels of a strained layer in the DFT code, 2 runs (20 atoms): 291 to 331 s each on 16 vCPUs (Intel Xeon).", "r²SCAN relaxation of the superlattice (120 atoms): 406 s on 16 vCPUs (Intel Xeon)."]}